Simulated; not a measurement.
{"material": "amorphous AlNbO₄ on GaN", "family": "amorphous insulators on GaN and silicon carbide", "design": {"channel": "GaN", "host": "Nb", "guest": "Al", "share": 0.5, "nitrogen": 0}, "what": "one cell of amorphous AlNbO₄", "formula": "Al18Nb18O72", "method": "Quenched from the melt with the learned potential PET-MAD, which also gave the vibrations, and relaxed with its cell in r²SCAN (our DFT code). The gap with vibrations is from one snapshot, so its difference from the gap at rest is noisy. A gap is at Γ. It passes over one filled level for every 20 anions, and up to as many empty ones that are spread over fewer than ten atoms. The number of empty levels that are passed over is 0 in r²SCAN, 0 in HSE06, and in dielectric-dependent PBE0 0 at rest and 1 in the snapshot. So those four gaps may not all end on the same level. With no empty level passed over in each, and the same filled ones, the gaps would be 3.78, 4.88, 6.04 and 5.78 eV. Our DFT code is version 0.2.0, and VASP is version 6.6.1, in our patched build r10. PET-MAD gives forces in two ways, as the gradient of its energy and by a quicker direct prediction, which needn't agree with it. This cell was quenched with the gradient, and the glasses in the method's own check against measurements with the direct forces. The optical permittivity is from r²SCAN in VASP.", "check_against_measurements": {"summary": "Barriers for holes were compared with 18 photoemission values from three groups, mostly of simple oxides on GaN. A change of insulator within one group's values was 0.63 eV off, against 1.03 eV for predicting no change, but among the metal oxides alone it was hardly better than predicting no change. Barriers for electrons failed the same check (1.6 eV off, no better than no change), and oxynitrides, the interface's own dipole and the other properties are unchecked.", "properties": {"barrier for holes": {"bar": "missed, with an error in a change of 0.63 eV, where 0.5 was allowed and predicting no change gives 1.03", "least_change_taken_as_resolved": "0.65 eV"}}, "failed": {"barrier for electrons": "an error in a change of 1.63 eV, against a bar of 0.50 and 1.60 for predicting no change"}}, "known_limit": "Against 12 measured cases on GaN and SiC, ten of this method's conduction edges were within about 0.8 eV, as often high as low. MgO's was about 3 eV too low, and that of an oxide of Al and Ti 1.5 eV too high. So a change in the barrier for electrons between insulators was no better than predicting none.", "caveats": ["By our own rule, a cell is partly crystallised if its cations' strongest Bragg peak is over half a perfect crystal's. Glassy ones have 0.15 to 0.4 of it, and some lie between.", "The hybrid's gaps of these glasses can miss those of real films by about 2 eV either way. Silica's is 9.9 eV against a measured 8.9 (Afanas'ev and Stesmans, 2000), and MgO's barriers on GaN are 2.3 eV for holes and 0.1 for electrons, against a measured 1.2 and 2.8 (Supardan and colleagues, 2019)."], "quench_ps": 13.8, "partly_crystallised": false, "density_g_cm3": 3.681, "optical_permittivity_zz": 3.434, "gap_ev": {"r2scan": 3.776, "hse06": 4.882, "dielectric_dependent_pbe0": 6.043, "dielectric_dependent_pbe0_with_vibrations": 5.821}, "cations": {"Al": {"anions_around": 4.389, "median_bond_angstrom": 1.778}, "Nb": {"anions_around": 5.5, "median_bond_angstrom": 1.939}}, "largest_force_left_ev_angstrom": 0.048, "structure_from_learned_potential": {"lattice_angstrom": [[11.57, 0.0, 0.0], [0.0, 11.57, 0.0], [0.0, 0.0, 11.57]], "sites_fractional": [["O", 0.0981, 0.5604, 0.6791], ["O", 0.942, 0.8226, 0.2403], ["O", 0.5153, 0.8569, 0.0368], ["O", 0.6982, 0.8906, 0.6271], ["O", 0.5963, 0.1871, 0.5817], ["O", 0.6837, 0.8238, 0.394], ["Nb", 0.0547, 0.5049, 0.8243], ["Nb", 0.8637, 0.8037, 0.0731], ["Nb", 0.7639, 0.766, 0.519], ["O", 0.1483, 0.829, 0.3462], ["Nb", 0.942, 0.3008, 0.0516], ["O", 0.9416, 0.975, 0.0451], ["O", 0.8856, 0.4506, 0.5949], ["Nb", 0.0171, 0.9805, 0.6726], ["Nb", 0.0649, 0.0557, 0.0906], ["O", 0.5934, 0.2935, 0.9042], ["Al", 0.4372, 0.7164, 0.782], ["O", 0.6353, 0.1037, 0.9975], ["O", 0.1646, 0.5748, 0.9431], ["O", 0.4091, 0.3372, 0.5698], ["Al", 0.7066, 0.1916, 0.8894], ["Al", 0.8697, 0.7415, 0.8027], ["Al", 0.7811, 0.5208, 0.0906], ["O", 0.4755, 0.7492, 0.6388], ["O", 0.3587, 0.0646, 0.607], ["O", 0.0725, 0.2047, 0.0148], ["Al", 0.7683, 0.5414, 0.629], ["O", 0.2454, 0.7713, 0.5745], ["O", 0.3623, 0.2526, 0.9888], ["O", 0.1423, 0.6218, 0.2019], ["Al", 0.5093, 0.2062, 0.0095], ["O", 0.2652, 0.0376, 0.3907], ["O", 0.3686, 0.801, 0.8859], ["O", 0.7365, 0.9121, 0.1627], ["Nb", 0.3824, 0.071, 0.2766], ["O", 0.0877, 0.4511, 0.4121], ["Al", 0.3559, 0.3073, 0.1304], ["O", 0.0683, 0.032, 0.2524], ["O", 0.1917, 0.9773, 0.0326], ["Al", 0.3181, 0.2939, 0.8485], ["O", 0.8308, 0.2444, 0.9527], ["O", 0.301, 0.1929, 0.2156], ["O", 0.3121, 0.6274, 0.7624], ["Nb", 0.5908, 0.4752, 0.855], ["Nb", 0.7201, 0.048, 0.6154], ["Al", 0.0687, 0.2355, 0.77], ["Al", 0.2986, 0.0802, 0.7568], ["O", 0.7938, 0.6837, 0.6858], ["O", 0.9642, 0.8473, 0.739], ["O", 0.716, 0.1088, 0.7653], ["Nb", 0.2589, 0.9467, 0.5256], ["O", 0.0076, 0.7469, 0.0293], ["Al", 0.6241, 0.3394, 0.2428], ["Nb", 0.9914, 0.3653, 0.5104], ["O", 0.4225, 0.444, 0.8866], ["O", 0.6755, 0.0515, 0.4492], ["O", 0.7409, 0.6104, 0.4946], ["O", 0.8782, 0.0469, 0.5904], ["O", 0.0668, 0.3714, 0.1895], ["O", 0.696, 0.5083, 0.9651], ["O", 0.9983, 0.3543, 0.8404], ["O", 0.9168, 0.4603, 0.0475], ["Nb", 0.4087, 0.7096, 0.4984], ["Al", 0.2972, 0.5247, 0.8718], ["O", 0.5126, 0.2916, 0.1455], ["O", 0.8047, 0.8074, 0.9229], ["O", 0.3147, 0.568, 0.535], ["O", 0.5112, 0.5878, 0.4557], ["O", 0.9087, 0.8187, 0.4754], ["O", 0.7979, 0.6684, 0.1213], ["O", 0.5445, 0.6289, 0.8369], ["Al", 0.8478, 0.1759, 0.3112], ["Nb", 0.4261, 0.4413, 0.4523], ["O", 0.3075, 0.413, 0.3531], ["O", 0.7213, 0.4348, 0.1936], ["O", 0.1886, 0.9775, 0.6949], ["O", 0.3424, 0.911, 0.2055], ["O", 0.0848, 0.9658, 0.5098], ["O", 0.4611, 0.1489, 0.3907], ["O", 0.4444, 0.0657, 0.0903], ["Nb", 0.169, 0.4641, 0.254], ["O", 0.2177, 0.4087, 0.819], ["O", 0.2847, 0.4373, 0.1387], ["Al", 0.7033, 0.9583, 0.3251], ["O", 0.36, 0.0148, 0.8798], ["Nb", 0.5975, 0.9744, 0.0973], ["O", 0.9392, 0.6099, 0.8458], ["O", 0.9032, 0.204, 0.1743], ["O", 0.2543, 0.761, 0.0754], ["O", 0.0677, 0.2809, 0.6223], ["O", 0.3528, 0.6787, 0.323], ["Nb", 0.2597, 0.7756, 0.2454], ["Al", 0.2235, 0.6327, 0.6379], ["Nb", 0.3494, 0.9125, 0.9988], ["Al", 0.1323, 0.6722, 0.055], ["O", 0.8532, 0.0213, 0.3313], ["Al", 0.6028, 0.1901, 0.4251], ["O", 0.5634, 0.9989, 0.2583], ["O", 0.4097, 0.2054, 0.7622], ["O", 0.6994, 0.2166, 0.3044], ["O", 0.3899, 0.8688, 0.4504], ["O", 0.9988, 0.0992, 0.7751], ["O", 0.5537, 0.3552, 0.3821], ["Al", 0.4487, 0.1977, 0.6181], ["O", 0.9139, 0.2586, 0.4198], ["Nb", 0.9925, 0.9152, 0.3508], ["O", 0.6689, 0.4634, 0.7131], ["O", 0.2053, 0.1895, 0.8084]]}, "structure_after_r2scan": {"lattice_angstrom": [[11.297, -0.113, 0.303], [-0.113, 11.429, -0.143], [0.303, -0.143, 11.576]], "sites_fractional": [["O", 0.094, 0.5636, 0.6986], ["O", 0.9456, 0.8149, 0.2405], ["O", 0.5155, 0.855, 0.0293], ["O", 0.6854, 0.897, 0.6327], ["O", 0.6002, 0.2028, 0.5806], ["O", 0.6626, 0.8163, 0.4006], ["Nb", 0.0206, 0.5115, 0.8412], ["Nb", 0.8635, 0.8018, 0.0788], ["Nb", 0.7439, 0.7624, 0.5239], ["O", 0.1471, 0.8224, 0.3574], ["Nb", 0.9389, 0.3077, 0.0703], ["O", 0.9495, 0.9754, 0.0532], ["O", 0.8945, 0.4546, 0.5907], ["Nb", 0.0096, 0.9928, 0.6782], ["Nb", 0.066, 0.0679, 0.1013], ["O", 0.5944, 0.2917, 0.9111], ["Al", 0.4384, 0.7087, 0.7725], ["O", 0.6479, 0.1039, 0.0026], ["O", 0.1595, 0.5752, 0.9359], ["O", 0.4037, 0.3413, 0.5565], ["Al", 0.7153, 0.1967, 0.893], ["Al", 0.8445, 0.7541, 0.8061], ["Al", 0.794, 0.518, 0.0733], ["O", 0.4863, 0.7367, 0.6271], ["O", 0.3639, 0.0653, 0.6056], ["O", 0.0726, 0.2232, 0.0216], ["Al", 0.771, 0.5416, 0.6332], ["O", 0.2487, 0.7668, 0.5746], ["O", 0.3662, 0.2543, 0.0071], ["O", 0.136, 0.6293, 0.197], ["Al", 0.5115, 0.2034, 0.02], ["O", 0.2644, 0.0374, 0.3985], ["O", 0.3628, 0.8004, 0.8723], ["O", 0.7344, 0.9042, 0.1717], ["Nb", 0.3824, 0.0736, 0.2788], ["O", 0.1111, 0.4509, 0.4161], ["Al", 0.3584, 0.3175, 0.1544], ["O", 0.0728, 0.0256, 0.2587], ["O", 0.1995, 0.9912, 0.0364], ["Al", 0.3198, 0.2865, 0.8678], ["O", 0.8364, 0.2485, 0.9655], ["O", 0.2948, 0.1892, 0.2201], ["O", 0.317, 0.6119, 0.7476], ["Nb", 0.5846, 0.4707, 0.86], ["Nb", 0.7137, 0.0547, 0.6157], ["Al", 0.0921, 0.2593, 0.7721], ["Al", 0.3035, 0.0775, 0.7585], ["O", 0.7728, 0.6913, 0.6882], ["O", 0.9429, 0.8637, 0.749], ["O", 0.7164, 0.117, 0.7656], ["Nb", 0.2573, 0.9445, 0.5297], ["O", 0.0079, 0.7472, 0.0183], ["Al", 0.6485, 0.3311, 0.2374], ["Nb", 0.0074, 0.3624, 0.5148], ["O", 0.4082, 0.4337, 0.8773], ["O", 0.6644, 0.0488, 0.452], ["O", 0.7353, 0.602, 0.5002], ["O", 0.8753, 0.051, 0.5867], ["O", 0.0361, 0.3954, 0.2032], ["O", 0.6819, 0.5084, 0.9763], ["O", 0.9739, 0.3616, 0.8095], ["O", 0.9379, 0.4726, 0.0162], ["Nb", 0.4132, 0.7104, 0.4875], ["Al", 0.2807, 0.5115, 0.8538], ["O", 0.5227, 0.2948, 0.1537], ["O", 0.7875, 0.8159, 0.939], ["O", 0.3131, 0.5627, 0.5195], ["O", 0.5148, 0.5882, 0.4302], ["O", 0.8944, 0.8146, 0.4773], ["O", 0.7991, 0.6608, 0.1267], ["O", 0.5393, 0.6241, 0.8381], ["Al", 0.8607, 0.1646, 0.3209], ["Nb", 0.4298, 0.44, 0.4347], ["O", 0.3344, 0.4046, 0.3104], ["O", 0.7702, 0.3979, 0.165], ["O", 0.1864, 0.9761, 0.6974], ["O", 0.3424, 0.9125, 0.2104], ["O", 0.0815, 0.9633, 0.5168], ["O", 0.4616, 0.1611, 0.3887], ["O", 0.4508, 0.0637, 0.0916], ["Nb", 0.1633, 0.4732, 0.2498], ["O", 0.1983, 0.3848, 0.8228], ["O", 0.2614, 0.4307, 0.1218], ["Al", 0.6932, 0.9503, 0.3298], ["O", 0.3771, 0.0169, 0.8739], ["Nb", 0.6045, 0.9702, 0.0939], ["O", 0.9004, 0.6155, 0.8415], ["O", 0.9238, 0.1856, 0.1833], ["O", 0.2551, 0.7675, 0.0717], ["O", 0.0945, 0.2847, 0.6166], ["O", 0.349, 0.6736, 0.3132], ["Nb", 0.2582, 0.7744, 0.2439], ["Al", 0.2208, 0.6254, 0.6336], ["Nb", 0.3524, 0.9139, 0.991], ["Al", 0.1332, 0.6754, 0.0487], ["O", 0.8509, 0.0105, 0.3393], ["Al", 0.607, 0.1934, 0.4254], ["O", 0.5615, 0.9999, 0.256], ["O", 0.4103, 0.212, 0.7605], ["O", 0.7135, 0.2107, 0.3055], ["O", 0.3962, 0.8695, 0.4468], ["O", 0.9999, 0.1227, 0.7688], ["O", 0.5747, 0.3634, 0.3767], ["Al", 0.4466, 0.2082, 0.6148], ["O", 0.9289, 0.2514, 0.4259], ["Nb", 0.9906, 0.9073, 0.357], ["O", 0.6746, 0.4552, 0.7218], ["O", 0.2058, 0.176, 0.8277]]}, "run_times": ["r²SCAN and HSE06 on the channel's crystal in our DFT code (4 atoms): 11 s on 16 vCPUs (Intel Xeon).", "melt and quench of the insulator on the channel with PET-MAD, 10 runs (291 atoms): 1,407 to 2,378 s each on 16 vCPUs (AMD EPYC).", "r²SCAN relaxation of the stack in our DFT code, 10 runs (381 atoms): 387 to 877 s each on 16 vCPUs (AMD EPYC, Intel Xeon).", "melt, quench and vibrations of the glass with PET-MAD, on its energy's gradient, 6 runs (108 atoms): 4,153 to 4,322 s each on 4 vCPUs (AMD EPYC).", "r²SCAN relaxation of the glass in our DFT code, 6 runs (108 atoms): 162 to 330 s each on 16 vCPUs (AMD EPYC, Intel Xeon).", "levels of the glass in our DFT code, once with HSE06 and twice with dielectric-dependent PBE0, 6 runs (108 atoms): 221 to 320 s each on 16 vCPUs (AMD EPYC, Intel Xeon)."]}